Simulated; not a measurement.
{"formula": "BaLa3In4", "space_group": "Pmma", "property": "orbital make-up of the electronic states", "method": {"name": "r²SCAN, with Löwdin's projections of the states", "program": "our DFT code", "known_error": "In our tests on 61 crystals, our DFT code and VASP agreed within 0.05 eV on a centre and 1 point on a share nine times in ten, but another choice of orbitals often changes a share by 10 to 60% of itself, and typically moves a centre by 0.1 eV, or by 0.3 for an early metal's d and 0.7 for a metal's p."}, "notes": ["Our DFT code projects the states on free atoms' orbitals, made orthogonal by Löwdin's method, and our own script averages over energy, so counts and shares are approximate.", "A shell's centre is the mean energy of the middle 80% of its filled states, over all its element's atoms, and its marks are the means around their 10% and 90% points. Its count includes its share of the bonds, so a formally empty shell has one too.", "Energies are from the Fermi level, and states are counted down to −12 eV, or −17 for Ba 5p, La 5d, In 5s and In 5p. A shell may have gaps between its marks, so its centre is a mean and needn't be a level. Weight in a distant band can pull a mark far out, and the centre too.", "Densities of states are of both spins, and are converged to about 5%, except beside narrow peaks and in dips. Those at the Fermi level are averaged over about 0.1 eV, so beside a steep edge they take in its tail.", "The rest of the states lies in shells that aren't named, such as most elements' outer s, or in no orbital, as between the atoms. Most metals' empty p shells aren't projected on, so their neighbours' counts and shares take in part of that weight.", "The empty d shell of Ba is projected on for the shares, and not for the counts.", "The d shells of Ba and La are wide enough to take in part of the neighbours' states, so their weight in the filled states and at the Fermi level can be too high.", "The f shell of La is empty in the free atom, so its count is mixed in from other states, and its weight in the filled states and at the Fermi level depends much on the projection.", "These states are calculated without spin–orbit coupling, which would split Ba 5p and In 5p."], "caution": "The crystal's structure or ground state is in some doubt; see the notes after the results.", "structure": {"cell": {"a": 11.512, "b": 7.548, "c": 5.946}, "sites": [["Ba", "2a", 0, 0, 0], ["La", "2b", 0, 0.5, 0], ["La", "2e", 0.25, 0, 0.4201], ["La", "2f", 0.25, 0.5, 0.4025], ["In", "4h", 0, 0.2717, 0.5], ["In", "4k", 0.25, 0.2738, 0.8882]], "relaxed_in": "r²SCAN", "starting_structure": "a calculated one from the Alexandria database"}, "values": {"filled_shells": {"Ba 5p": {"electrons_per_atom": 5.9, "centre_eV": -13.86, "lower_mark_eV": -14.1, "upper_mark_eV": -13.6}, "La 5d": {"electrons_per_atom": 2.2, "centre_eV": -1.68, "lower_mark_eV": -5.2, "upper_mark_eV": -0.2}, "La 4f": {"electrons_per_atom": 0.1, "centre_eV": -0.9, "lower_mark_eV": -3.1, "upper_mark_eV": -0.2}, "In 5s": {"electrons_per_atom": 1.3, "centre_eV": -5.21, "lower_mark_eV": -6.3, "upper_mark_eV": -3.2}, "In 5p": {"electrons_per_atom": 2.1, "centre_eV": -1.39, "lower_mark_eV": -4.0, "upper_mark_eV": -0.4}}, "states_at_the_fermi_level_per_eV_per_atom": 0.55, "mean_states_per_eV_per_atom_in_ranges_from_the_fermi_level": {"−1.5 to 0 eV": 0.83, "−0.3 to 0 eV": 0.69, "0 to 0.3 eV": 0.57, "0 to 1.5 eV": 1.05}, "shares_at_the_fermi_level_percent": {"La 5d": 48, "In 5p": 27, "Ba 5d": 11, "La 4f": 5, "In 5s": 4, "the rest": 5}, "states_at_the_fermi_level_per_eV_per_atom_of_its_element": {"Ba 5d": 0.49, "La 5d": 0.7, "La 4f": 0.072, "In 5s": 0.04, "In 5p": 0.29}}, "ground_state": {"method": "r²SCAN", "program": "our DFT code", "energy_above_hull_meV_per_atom": 59, "magnetic_order": "antiferromagnetic", "kind_of_order_is_decided_in_this_method": false}, "notes_on_the_results": {"notes": ["Within 1.5 eV of the Fermi level the density of states, per eV and atom and averaged over about 0.1 eV, is highest (2.41) at the upper end of that range. Within 1.5 eV of the Fermi level it is lowest (0.48) at +0.10 eV.", "The remaining notes are on the crystal's structure and ground state.", "The magnetic order is undecided, since the lowest states are too close to rank with confidence. Only some starts reach its moments, and DFT often gives such a metal moments that the real one lacks, so this one's may not be real."]}, "run_times": {"this_property": ["Our DFT code, r²SCAN single point with density of states, 2 runs (32 atoms, 45 k-points, 324-point k-mesh for the density of states, spin-polarised): 8.6 min each on 16 vCPUs (Intel Xeon).", "Of these, the runs added for the analysis of the shells (methods run: r²SCAN) used 2.3 vCPU-hours.", "Of these, the runs added for the analysis of the Fermi level (methods run: r²SCAN) used 2.3 vCPU-hours.", "A calculation may also rest on runs that weren't added for it."]}}